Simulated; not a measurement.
{"material": "amorphous Zr₄₃Ti₂₄Sc₁₉Hf₁₄ oxide", "family": "amorphous high-κ oxides", "design": {"base": "Zr", "second": "Ti", "second_percent": 24, "third": "Hf", "third_percent": 14, "fourth": "Sc", "fourth_percent": 19, "nitrogen": 0}, "nominal_atomic_percent": {"Hf": 4.82, "O": 65.58, "Sc": 6.54, "Ti": 8.26, "Zr": 14.8}, "method": "One cell of this glass, which learned potentials quenched from the melt and DFT then relaxed. One cell's values scatter about the glass's. Springs kept the hot anions from pairing. So fast a quench leaves more disorder than a real glass has, and the composition may really crystallise or unmix. VASP then calculated the cells in r²SCAN+rVV10 at one k-point, without spin. A cell counts as relaxed if no force is over 0.15 eV/Å. A learned potential proposes how the ions follow a strain or a field, and directions in which it slides are pinned. That can leave one cell's modulus a fifth too high. The moduli are Voigt's averages, an upper bound. Neighbours are counted within 1.32 times the cation's usual distance to its three nearest anions, and their means are over the cations. The mean bond length averages each kind of bond's median. The formation energy is from the elements' crystals and molecules, whose runs had their own cutoff and k-meshes, with no correction. The electrons' responses are plain r²SCAN's. The spectrum is of independent electrons on a finer mesh, with the empty bands raised by HSE06's shift. Tauc's line is fitted where α is 30,000 to 200,000 per cm, and no gap is given where it ends well below the cells' lowest transitions. The index is at 633 nm, from ε∞ in a finite field, with that spectrum's dispersion.", "check_against_measurements": {"summary": "Against measurements on dense films and bulk glasses of oxides and oxynitrides, this method's mean error, and its root-mean-square error in a change, were: density 1% low and 5% (45 cases); Young's modulus 18% low and 21% (29 cases); index 1% high and 3% (34 cases); dielectric constant κ 3% low and 37% (76 cases); Tauc gap 13% low and 23% (31 cases, and 1 with no value). Over amorphous materials of all sorts, they were 1% high and 2% for 50 bond lengths, and 1% high and 13% for 53 coordination numbers. No formation energy or thermal conductivity was compared.", "properties": {"density": {"bar": "met", "least_change_taken_as_resolved": "12%"}, "Young's modulus": {"bar": "missed, with an error in a change of 21% (23% among films), against a bar of 11% and 64% for predicting no change", "least_change_taken_as_resolved": "26%"}, "refractive index": {"bar": "missed, with an error in a change of 4.1% among films, against a bar of 3.5% and 19% for predicting no change", "least_change_taken_as_resolved": "7%"}, "dielectric constant κ": {"bar": "missed, with an error in a change of 37% (45% among films), against a bar of 15% and 90% for predicting no change", "least_change_taken_as_resolved": "57%"}, "Tauc gap": {"bar": "missed, with an error in a change of 23%, against a bar of 9% and 39% for predicting no change", "least_change_taken_as_resolved": "26%"}, "mean bond length": {"bar": "missed, with an error in a change of 2.7% among films, against a bar of 2% and 22% for predicting no change", "least_change_taken_as_resolved": "4%"}, "mean coordination number": {"bar": "missed, with an error in a change of 13% (15% among films), against a bar of 10% and 69% for predicting no change", "least_change_taken_as_resolved": "17%"}}}, "known_limit": "In the comparison with measurements, five of nine films with much La or Zr had a calculated κ of 1.6 to 1.8 times the measured one, though two of LaLuO₃ had a third too little. So a rise in κ that comes from adding either may not be real.", "atoms_in_the_cell": {"Hf": 4, "O": 66, "Sc": 8, "Ti": 8, "Zr": 15}, "density_g_per_cm3": 5.316, "youngs_modulus_gpa": 131.302, "mean_coordination": 6.2, "mean_bond_length_angstrom": 2.081, "formation_energy_ev_per_atom": -3.625, "static_dielectric_constant": 25.667, "refractive_index": 2.212, "tauc_gap_ev": 4.412, "bulk_modulus_gpa": 130.938, "shear_modulus_gpa": 49.255, "electronic_dielectric_constant": 4.701, "hse06_gap_between_levels_at_gamma_ev": 4.182, "failures": [], "structure_from_the_learned_potential": {"cubic_cell_side_angstrom": 10.669, "positions_angstrom": {"Hf": [[5.479, 10.321, 3.187], [1.778, 5.692, 4.497], [8.933, 8.667, 8.626], [3.265, 8.902, 5.05]], "O": [[9.924, 8.07, 6.901], [6.376, 3.188, 2.07], [10.562, 6.815, 4.699], [2.498, 6.886, 6.078], [0.759, 5.042, 6.451], [9.708, 4.186, 8.383], [1.892, 1.448, 5.143], [6.787, 3.464, 7.592], [3.517, 5.619, 3.296], [6.831, 9.378, 4.898], [1.45, 9.542, 5.687], [8.928, 1.859, 9.393], [3.477, 3.501, 9.091], [4.438, 0.041, 5.14], [6.985, 5.329, 9.798], [2.05, 7.849, 3.686], [2.11, 9.584, 0.755], [4.672, 8.25, 3.628], [2.778, 3.99, 5.194], [3.947, 2.328, 6.913], [0.866, 5.217, 2.565], [1.258, 3.723, 0.231], [3.37, 10.07, 2.879], [8.482, 5.52, 6.216], [1.056, 2.325, 2.456], [5.385, 0.205, 8.569], [9.037, 4.199, 2.735], [7.297, 0.649, 6.718], [9.974, 1.424, 5.899], [6.791, 8.928, 2.323], [0.462, 0.967, 10.586], [7.911, 3.308, 5.096], [4.727, 5.236, 7.197], [4.778, 8.39, 0.798], [5.275, 8.193, 8.972], [8.196, 7.305, 3.473], [9.162, 1.598, 3.435], [10.374, 10.225, 8.218], [3.425, 1.4, 0.248], [5.323, 3.79, 4.469], [4.459, 5.897, 9.733], [7.797, 10.347, 9.339], [0.116, 3.58, 4.577], [7.505, 8.119, 10.378], [10.43, 8.205, 2.388], [1.076, 2.586, 7.685], [3.989, 1.846, 2.814], [5.941, 6.072, 2.131], [2.304, 6.731, 0.684], [9.566, 3.768, 0.345], [5.704, 0.406, 1.221], [8.603, 10.662, 1.338], [0.736, 10.613, 3.234], [4.444, 8.415, 6.552], [2.319, 0.239, 8.373], [2.139, 5.58, 8.553], [9.97, 9.148, 10.445], [4.14, 4.031, 1.134], [9.047, 6.491, 1.025], [6.413, 6.554, 5.081], [2.042, 8.123, 8.477], [7.462, 8.326, 7.259], [9.416, 9.408, 4.755], [6.701, 1.172, 3.796], [5.759, 2.407, 9.945], [9.945, 6.856, 9.013]], "Sc": [[1.269, 9.657, 9.627], [9.754, 6.201, 2.91], [3.843, 1.471, 8.876], [5.957, 9.698, 10.213], [5.913, 6.872, 0.016], [7.116, 1.548, 8.494], [5.476, 4.228, 8.961], [5.967, 9.673, 6.871]], "Ti": [[4.869, 4.613, 2.736], [0.373, 8.978, 3.927], [0.083, 3.756, 1.852], [9.325, 0.3, 10.45], [0.282, 1.818, 4.187], [6.291, 7.374, 3.413], [5.095, 2.131, 1.042], [7.799, 2.877, 3.291]], "Zr": [[9.684, 3.863, 6.329], [8.177, 0.378, 4.978], [3.875, 7.115, 8.038], [6.439, 4.664, 5.965], [8.922, 5.408, 10.006], [8.654, 8.568, 1.452], [0.973, 0.473, 6.886], [3.838, 2.117, 4.905], [2.765, 5.016, 10.559], [3.1, 8.144, 1.808], [0.07, 2.759, 9.507], [2.615, 4.002, 7.225], [0.771, 6.879, 7.42], [2.264, 0.72, 1.781], [8.436, 7.592, 5.559]]}}, "structure_relaxed_by_dft": {"cubic_cell_side_angstrom": 10.662, "positions_angstrom": {"Hf": [[5.482, 10.296, 3.188], [1.779, 5.682, 4.49], [8.922, 8.671, 8.618], [3.264, 8.885, 5.052]], "O": [[9.916, 8.09, 6.893], [6.364, 3.176, 2.065], [10.562, 6.812, 4.702], [2.506, 6.88, 6.061], [0.767, 5.043, 6.449], [9.715, 4.185, 8.376], [1.893, 1.453, 5.137], [6.793, 3.459, 7.593], [3.509, 5.629, 3.281], [6.819, 9.371, 4.889], [1.448, 9.532, 5.69], [8.935, 1.854, 9.384], [3.476, 3.503, 9.084], [4.427, 0.031, 5.132], [6.979, 5.331, 9.798], [2.047, 7.845, 3.685], [2.097, 9.58, 0.757], [4.666, 8.237, 3.637], [2.783, 3.983, 5.181], [3.951, 2.322, 6.911], [0.864, 5.214, 2.575], [1.257, 3.722, 0.227], [3.376, 10.062, 2.864], [8.479, 5.523, 6.213], [1.041, 2.324, 2.446], [5.388, 0.202, 8.564], [9.023, 4.192, 2.725], [7.299, 0.646, 6.72], [9.972, 1.419, 5.885], [6.792, 8.911, 2.328], [0.467, 0.968, 10.599], [7.91, 3.315, 5.092], [4.728, 5.228, 7.189], [4.778, 8.384, 0.813], [5.271, 8.186, 8.977], [8.189, 7.286, 3.475], [9.144, 1.598, 3.445], [10.368, 10.226, 8.222], [3.424, 1.409, 0.243], [5.325, 3.788, 4.457], [4.457, 5.894, 9.726], [7.794, 10.347, 9.341], [0.134, 3.587, 4.57], [7.506, 8.113, 10.372], [10.429, 8.195, 2.397], [1.08, 2.583, 7.666], [3.964, 1.859, 2.805], [5.934, 6.068, 2.125], [2.293, 6.727, 0.68], [9.559, 3.756, 0.335], [5.694, 0.4, 1.228], [8.599, 10.646, 1.349], [0.733, 10.616, 3.247], [4.45, 8.407, 6.551], [2.31, 0.239, 8.382], [2.142, 5.584, 8.543], [9.961, 9.145, 10.443], [4.139, 4.033, 1.124], [9.059, 6.473, 1.027], [6.402, 6.543, 5.079], [2.036, 8.123, 8.456], [7.448, 8.326, 7.257], [9.4, 9.4, 4.736], [6.676, 1.17, 3.8], [5.752, 2.406, 9.938], [9.932, 6.86, 8.996]], "Sc": [[1.268, 9.635, 9.626], [9.744, 6.185, 2.915], [3.839, 1.47, 8.867], [5.953, 9.687, 10.212], [5.905, 6.872, 0.014], [7.117, 1.551, 8.495], [5.482, 4.226, 8.962], [5.955, 9.676, 6.873]], "Ti": [[4.862, 4.618, 2.721], [0.369, 8.974, 3.933], [0.084, 3.759, 1.838], [9.324, 0.301, 10.458], [0.294, 1.815, 4.186], [6.284, 7.365, 3.417], [5.094, 2.126, 1.042], [7.79, 2.878, 3.291]], "Zr": [[9.689, 3.863, 6.325], [8.164, 0.383, 4.974], [3.87, 7.103, 8.021], [6.433, 4.663, 5.964], [8.922, 5.407, 9.996], [8.656, 8.553, 1.453], [0.975, 0.474, 6.884], [3.852, 2.12, 4.895], [2.757, 5.015, 10.54], [3.088, 8.138, 1.814], [0.078, 2.749, 9.497], [2.619, 3.998, 7.217], [0.763, 6.887, 7.4], [2.264, 0.726, 1.77], [8.426, 7.588, 5.562]]}}, "run_times": ["melt and quench on the learned potential PET-MAD-S 1.6 (with VASP's single points, to correct its pressure), 6 runs (96 to 102 atoms): 6,128 to 10,470 s each on 4 vCPUs (AMD EPYC).", "r²SCAN+rVV10 relaxation in VASP, 6 runs (96 to 102 atoms): 484 to 1,971 s each on 16 vCPUs (AMD EPYC).", "r²SCAN response to a field in VASP, 4 runs (96 to 102 atoms): 1,230 to 2,163 s each on 16 vCPUs (AMD EPYC, Intel Xeon).", "r²SCAN+rVV10 force constants in VASP, 4 runs (96 to 102 atoms): 636 to 807 s each on 16 vCPUs (AMD EPYC, Intel Xeon).", "r²SCAN+rVV10 elastic constants in VASP, 6 runs (96 to 102 atoms): 1,171 to 1,468 s each on 16 vCPUs (AMD EPYC, Intel Xeon).", "HSE06 levels in VASP, 4 runs (96 to 102 atoms): 226 to 401 s each on 16 vCPUs (AMD EPYC, Intel Xeon).", "r²SCAN optical spectrum in VASP, 4 runs (96 to 102 atoms): 835 to 1,731 s each on 16 vCPUs (AMD EPYC, Intel Xeon)."]}